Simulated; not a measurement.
{"formula": "ZnSnF6", "space_group": "R-3", "property": "point defect", "of": {"defect": "Sm on Zn's site"}, "method": {"name": "r²SCAN supercell at one k-point, searched from several starting structures in PBEsol, corrected for its size, and set against HSE06's band edges, with the 4f electrons of Sm held in the core, as many as Sm³⁺ has", "program": "VASP 6.6.1, with our DFT code for the band edges and the permittivity, and pydefect 0.10.1 for the correction", "known_error": "This sort of defect wasn't checked systematically, but donors' levels deeper than 0.1 eV were 0.4 eV from measured ones on average, and anion vacancies' 0.6 eV; any level at which the 4f shell of Sm gains or loses an electron is missing, and so is any charge that needs one; formation energies were 0.5 eV off for Schottky and Frenkel pairs, nearly all in halides, and a like calculation of neutral oxygen vacancies was 0.8 eV off."}, "notes": ["Charges from +1 to −1 were calculated, in a supercell of 64 atoms whose images lie 10.3 Å apart. There, at one mean-value k-point, away from Γ, VASP relaxed nine defect structures with PBEsol, and then, with r²SCAN, the best at each charge that the defect held. A relaxation stops, often at its first step in the second functional, once it is predicted to gain under 4 meV more in the first or 8 meV in the second, and that gain is counted. One that runs out of steps may have up to 50 meV left. The size correction (after Kumagai and Oba) uses a static permittivity of 5.7 to 6.4 by axis.", "Only the nearest neighbours are listed, so longer bonds may be left out.", "The remaining notes are on the crystal's structure and ground state.", "The gap of a halide in r²SCAN is typically 25 to 35% too narrow, by our tests."], "caution": "Some of these results are doubtful; see the notes after them.", "values": {"stable_charges": null, "transition_levels": null, "formation_energy_with_fermi_level_at_valence_band_top_eV": null, "formation_energy_with_fermi_level_in_mid_gap_eV": null}, "structure": {"cell": {"a": 5.137, "c": 13.936}, "sites": [["Zn", "3a", 0, 0, 0], ["Sn", "3b", 0, 0, 0.5], ["F", "18f", 0.0037, 0.373, 0.2488]], "relaxed_in": "r²SCAN", "starting_structure": "a calculated one from the Materials Project"}, "ground_state": {"method": "r²SCAN", "program": "our DFT code", "energy_above_hull_meV_per_atom": 0, "magnetic_order": "none"}, "notes_on_the_results": {"notes": ["The band edges are HSE06's, by our DFT code, 6.4 eV apart. Aligned by the mean electrostatic potential, HSE06's valence-band top lies 1.34 eV below r²SCAN's, and its conduction-band bottom 0.41 eV above r²SCAN's, whose gap is 4.61 eV with the supercell's settings. These values leave out spin–orbit coupling, which hardly changes the ground state's gap. Unless it is said below, a deep level stays put while those edges move, so its depth changes by that edge's shift.", "The defect's levels aren't settled, since at a charge of −1 the whole cell rearranged. Started from the same rearrangement, the perfect supercell gains nothing that matters in PBEsol, so the rearrangement is the defect's own, and reaches too far for this cell.", "The study goes on without counting those runs of the defect, so none of the numbers below is settled. That leaves no calculated state at a charge of −1, though one there may be stable. It may lie far lower, so any formation energy below may be far too high, and any charge beyond those that were calculated is a guess. As the Fermi level rises through the gap, the defect's charge goes from +1 to 0. (+1/0) lies 5.22 eV above the valence-band top and 1.14 eV below the conduction-band bottom: its electron traps itself on a single Sn (one with 6 F neighbours). That comes from the closed shell's own orbital, counted from the band edge, which avoids the self-interaction that spreads such a carrier. This level moves with that edge, so HSE06's shift is no part of its depth. In our tests an electron that spreads this far over its neighbours came out up to 1 eV deeper than in HSE06, where that charge often wasn't stable.", "At a charge of +1, it has 6 F at 2.24 Å, where Zn had 6 F at 2.02 Å. At a charge of 0 the defect has the trapped electron. 46% of its orbital is on one Sn, with 41% in all on five F nearby. The Sn's 6 bonds to F, of 1.98 Å, lengthen by between 0.10 and 0.26 Å. The Sn moves 0.22 Å relative to those neighbours.", "Formation energy, not settled: −0.46 eV with the Fermi level in mid-gap (−3.64 eV at the valence-band top and 1.58 eV at the conduction-band bottom), under the conditions of growth that favour the defect most, with chemical potentials, counted from the elements at 0 K, of −8.45 eV for Sm and −1.51 eV for Zn, in equilibrium with solid SmF₃ from the Materials Project, solid Sn₃F₈ from the Materials Project and solid SmSnF₇ from the Materials Project. Where the energy is below zero, the defect would form until it had moved the Fermi level. The competing phases have Sm only as trivalent, so a real phase with another valence could raise the defect's least cost.", "At a charge of 0 the defect can capture a hole from the valence-band top, which frees 5.22 eV. Its luminescence isn't settled, since its levels aren't, so these numbers are only for information. The atoms then move, by 9.4 amu^½ Å in mass-weighted distance, and give 2.11 eV to phonons, so the emission peaks at 3.11 eV. Of that relaxation, 0.51 eV is the correction for the cell's size, mostly for the ions' polarisation beyond it. The motion and its forces are only those within the cell. By the forces that set off that motion, the phonons' mean energy is 50 meV, and so the Huang–Rhys factor is 42. That makes the band 0.76 eV wide at half its height in the cold, and 0.88 eV at 300 K. The two states' parabolas cross 1.1 eV up, which is the classical barrier to capture without light. Any error in HSE06's gap passes into these energies.", "At a charge of −1 at least one starting structure didn't settle, or rearranged the whole cell, and is left out. The 4f electrons of Sm are held in the core, so any band edge, level or trapping that they would bring is left out. At a charge of −1 the extra electrons spread widely from each of the search's usual starting structures that settled in PBEsol, whose conduction band lies too low. So three distorted starting structures were relaxed again at a k-point where that band lies 0.62 eV higher. The lowest structure that kept those electrons localised is the best at that charge back at the usual k-point, but its distortion reaches too far for this cell. A DX centre isn't ruled out.", "These further numbers aren't settled. A state at a charge of −1 isn't counted, since the whole cell rearranged. If it is counted, then by r²SCAN's own states, at +1 and −1, without the trapped one, (+1/−1) lies 0.60 eV below the conduction-band bottom."]}, "run_times": {"this_property": ["Our DFT code, r²SCAN single point (8 atoms, 98 k-points): 6 s on 4 vCPUs (AMD EPYC).", "Our DFT code, HSE06 single point (8 atoms, 4×4×4 k-mesh): 11 s on 16 vCPUs (AMD EPYC).", "Our DFT code, r²SCAN single point with band energies (8 atoms, 6×6×6 k-mesh, bands at 4 k-points): 7 s on 4 vCPUs (AMD EPYC).", "Our DFT code, r²SCAN DFPT Γ-point phonons, permittivity and Born charges with their ground state (8 atoms, 98 k-points, further k-points of its own for the field's response): 11 s on 16 vCPUs (AMD EPYC).", "pydefect, finite-size charge corrections, 13 runs: 2 to 3 s each on 4 vCPUs (Intel Xeon), summing to 28 s.", "Its runs, timed or not, include those on the perfect crystal, and any on an element, but not those behind its hull of competing phases."]}}